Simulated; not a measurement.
{"formula": "Hf5Bi4", "space_group": "I4/m", "property": "magnetic moments under pressure", "method": {"name": "r²SCAN+rVV10, from cells of slightly less and more volume with the shape and atoms relaxed, at 0 K", "program": "dft", "known_error": "In our tests of r²SCAN on three strongly magnetic metals, the net moment's fall with pressure was within 12% of the measured one in two of them, but three times too small in YFe₂, and in 29 crystals whose d ln m/d ln V was 1 or more, another meta-GGA found no magnetic order in half, and typically differed by a factor of two in the rest."}, "notes": ["The values leave out spin–orbit coupling.", "The remaining notes are on the crystal's structure and ground state.", "r²SCAN+rVV10 can give a metal moments that are too large, or that the real one lacks, and can choose the wrong order."], "values": {"log_moment_slope_with_log_volume": 1.8, "hydrostatic_bulk_modulus_GPa": 63.6}, "structure": {"cell": {"a": 10.853, "c": 3.937}, "sites": [["Hf", "2a", 0, 0, 0], ["Hf", "8h", 0.315, 0.3737, 0], ["Bi", "8h", 0.0531, 0.2903, 0]], "relaxed_in": "r²SCAN+rVV10", "starting_structure": "a calculated one from the Alexandria database"}, "ground_state": {"method": "r²SCAN+rVV10", "program": "dft", "energy_above_hull_meV_per_atom": 37, "magnetic_order": "ferromagnetic"}, "notes_on_the_results": {"notes": ["With 2% less and more volume (steps of 0.02 in ln V), and the shape and atoms relaxed, in the same magnetic order, the pressure changes by +1.34 and −1.20 GPa, which is a bulk modulus of 63.6 GPa. Each 1% of volume changes a by 0.30% and c by 0.41%.", "The integral of the spin density's size, which is 0.25 μB per atom, changes by −3.90% when squeezed and by +3.28% when stretched, so d ln m/d ln V is 1.80. The net moment changes by −0.070 and +0.059 μB per formula unit."]}, "run_times": {"this_property": ["r²SCAN+rVV10 relaxation in a fixed cell, 7 runs (9 atoms, 375 k-points, spin-polarised): from 19 s (1 step) to 49 s (4 steps) on 16 vCPUs, summing to 3.9 min."]}}